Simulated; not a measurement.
{"formula": "Pt2RhIn", "space_group": "I-4m2", "property": "optical response and colour of a metal", "method": {"name": "r²SCAN", "program": "dft", "known_error": "In our tests on 21 metals, its reflectance near 633 nm missed the measured one by 4 percentage points in the median, but by 19 to 28 in copper, TiN and AuAl₂, and in an earlier test by 38 in VN."}, "notes": ["The spectrum is that of independent particles, without local fields or spin–orbit coupling. The free electrons' damping isn't calculated, but taken as 0.1 eV. The transitions between bands are smeared by 0.1 eV, and their lifetimes, which would smooth peaks and dips, are left out.", "A reflectance is a flat surface's at normal incidence, and the colour is that of its mirror reflection in daylight. They and ε are means over polarisations. The film is free-standing and has that mean ε, and the sunlight is AM1.5G. The sphere is far smaller than the wavelength, and a value for a range is a mean over photon energy. The dip is the lowest clear local minimum from 390 to 750 nm, and its place is only rough.", "These are the figures of the magnetic order that is given, and can change much with that order. The plasma energy and colour can be far off if the moments are false.", "The lowest plasmon is taken as the first energy at which ε₁ rises through zero with an ε₂ under 2, or under 5 if that zero is sharp. The strongest peak of energy loss can lie far higher. Over 8 eV ε₁ often grazes zero, so the plasmon can be many eV wide, and another zero could have counted. Its energy hasn't been tested against measurement."], "caution": "The crystal's structure or ground state is in some doubt; see the notes after the results.", "structure": {"cell": {"a": 4.071, "c": 7.687}, "sites": [["Pt", "2a", 0, 0, 0], ["Pt", "2c", 0, 0.5, 0.25], ["Rh", "2b", 0, 0, 0.5], ["In", "2d", 0, 0.5, 0.75]], "relaxed_in": "r²SCAN", "starting_structure": "a calculated one from the Alexandria database"}, "values": {"unscreened_plasma_energy_of_free_electrons_eV": 4.78, "least_unscreened_plasma_energy_over_polarisations_eV": 4.44, "polarisation_of_plasmon_and_onset": "along c", "lowest_plasmon_eV": 20.72, "interband_onset_eV": null, "reflectance_percent": {"450 nm": 59, "550 nm": 64, "633 nm": 61, "650 nm": 60}, "permittivity_at_633_nm": {"ε1": -1.1, "ε2": 31}, "dip_in_reflectance": {"wavelength_nm": 720, "reflectance_percent": 58}, "interband_ε2": {"0.5 eV": 55, "0.75 eV": 40, "1 eV": 31, "1.25 eV": 35, "1.5 eV": 30, "2 eV": 30, "3 eV": 15, "5 eV": 5.6}, "plasmonic_quality_−ε1/ε2_at_633_nm": 0.04, "colour_CIELAB": {"L*": 83, "a*": -3, "b*": 3, "C*": 4}, "sunlight_absorbed_by_an_opaque_piece_percent": 37, "daylight_through_a_10_nm_film_percent": 16, "width_of_hyperbolic_range_eV": 0.0, "absorption_of_a_small_sphere_in_water_um2_per_um3": {"400 to 700 nm": 13, "700 to 1350 nm": 4.5}, "mean_interband_ε2_from_800_to_2500_nm": 37}, "ground_state": {"method": "r²SCAN", "program": "dft", "energy_above_hull_meV_per_atom": 78, "magnetic_order": "ferromagnetic"}, "notes_on_the_results": {"notes": ["The free electrons' plasma energy is 4.78 eV (4.4 across c and 5.4 along c). The plasmon is given for light polarised along c, where the crystal conducts best. That polarisation's ε₁ first rises through zero at 1.34 eV, but with an ε₂ of 26 that is too damped to count as a plasmon. The lowest zero that is sharp, or has little loss, is the plasmon at 20.72 eV.", "Up to 8 eV, the mean ε₂ of the transitions between bands has a local peak of 6.6 at 6.8 eV. For light polarised along c, the ε₂ of the transitions between bands is already over 1 at 0.3 eV, the lowest energy that is looked at, so no onset is given. A clear window, in which it stays under 1 just above the plasmon, is looked for only where the plasmon lies under 5 eV.", "At 633 nm, by axis, ε is −1.9 + 30i across c and 0.54 + 31i along c.", "The absorption of a small sphere of it in water has no strong, clear peak between 0.5 and 5 eV, but rises to 75 μm² per μm³ by 5 eV. The sphere's plasmon needs ε₁ near −3.5 and a small ε₂.", "From 0.96 eV to 1.31 eV, ε₁ is negative for one polarisation and positive for another, and that is the widest of several such stretches. But to count as hyperbolic it has to be larger in size than ε₂ in both, and no such range is 0.05 eV wide. Within that stretch it comes nearest at 1.08 eV, where ε is 6.2 + 39i across c and −9.7 + 25i along c.", "The remaining notes are on the crystal's structure and ground state.", "DFT often gives a metal weak moments that the real one lacks, so this one's may not be real.", "The moments vanish in a run with spin–orbit coupling, so the magnetic order that is given may exist only without it."]}, "run_times": {"this_property": ["r²SCAN single point with independent-particle optics (4 atoms, 3,456 k-points, 70 bands, k·p interpolation between the k-points, spin-polarised): 4.8 min on 4 vCPUs (Intel Xeon)."]}}